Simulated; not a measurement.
{"material": "amorphous Si₀.₈Ga₀.₂O₁.₉ on monolayer WS₂", "family": "amorphous insulators on monolayer channels", "design": {"channel": "WS2", "host": "Si", "guest": "Ga", "share": 0.2, "nitrogen": 0}, "what": "band alignment of amorphous Si₀.₈Ga₀.₂O₁.₉ and monolayer WS₂, as the mean of 16 stacks", "method": "A stack is periodic, with one perfect trigonal prismatic sheet of 12 formula units between the two faces of a film of the insulator. The film was melted and quenched alone by the learned potential PET-MAD, with every mass set to 25 u, and four hydrogens on each face, which extra anions balance (two H₂O in an oxide). Restraints kept it within 21 Å, the anions apart, and each hydrogen on an anion near its face. That potential, with D3's dispersion, laid the sheet on the film and set the stack's height. Then r²SCAN+rVV10 relaxed its atoms for up to about eight steps at Γ, and r²SCAN at one other k-point lined up the sheet and the film's middle by the potentials at their atoms. The insulator's edges are medians over 6 cells of the glass alone, which PET-MAD quenched and r²SCAN relaxed. They are from PBE0 with 1/ε∞ of exact exchange, in one snapshot of PET-MAD's zero-point and 300 K vibrations. The sheet is cut from the 2H crystal, as r²SCAN+rVV10 relaxes that. Its edges are the free sheet's in HSE06, each moved as spin–orbit coupling moves r²SCAN's. The code is our DFT code, but for the crystal, the spin–orbit shifts and the glass's ε∞, which are VASP's. The optical permittivity is from r²SCAN in VASP.", "check_against_measurements": {"summary": "This method failed its check, against 20 barriers for holes by photoemission on MoS₂ and WS₂ of one or more layers. A change of insulator was 1.31 eV off (root mean square), where 0.5 was allowed and predicting no change gives 1.28. The values were 1.0 eV off, and the worst, one each of TiO₂ and ZnO, 2.5 eV. Three changes of channel on silica were 0.95 eV off, against 0.57. Six conduction edges by internal photoemission were from 0.4 eV too low to 1.4 eV too high. These figures are from before hydrogen was tethered to the anions in the melt. The channel's gap, which the barrier for electrons subtracts, is unchecked, as are the density, the permittivity and the bonds.", "properties": {}}, "caveats": ["The barriers rest on the dipoles of the film's faces, which the potential and the assumed amount of hydrogen set, and the standard errors leave that out. The potential feels no long-range field, and nothing keeps a film unpolarised. So a stack's barriers are for the film's middle, between faces whose own can differ by 2 eV. An insulator that is grown on a sheet may meet it quite differently, and its screening of the sheet's gap isn't included.", "A stack has a gap if r²SCAN gives it over 0.3 eV at its one k-point. The others are averaged in, and the mean is unsound if they are the majority.", "By our own rule, a cell is partly crystallised if its cations' strongest Bragg peak is over half a perfect crystal's. Glassy ones have 0.15 to 0.4 of it, and some lie between.", "The hybrid's gaps of these glasses can miss those of real films by about 2 eV either way. Silica's is 9.9 eV against a measured 8.9 (Afanas'ev and Stesmans, 2000).", "The quick quench leaves defects in some films, such as molecules of water, or silicon with under four anions."], "against_photoemission": "This very pair wasn't compared. In the check's SiO₂ on monolayer WS₂, the barrier for holes is 0.97 eV above one group's measured value. In the check's SiO₂ on multilayer WS₂, the insulator's conduction edge over the channel's valence edge is 0.59 eV above one group's measured value, and the barrier for holes is 0.85 eV above one group's measured value. This design may miss by another amount.", "percent_of_stacks_with_a_gap": 93.75, "channel_gap_ev": 2.09, "values": {"electron_barrier_ev": 1.771, "hole_barrier_ev": 4.358, "insulator_gap_ev": 8.219, "density_g_cm3": 2.54, "optical_permittivity": 2.227}, "standard_errors_of_sampling": {"electron_barrier_ev": 0.272, "hole_barrier_ev": 0.182, "insulator_gap_ev": 0.236, "density_g_cm3": 0.021, "optical_permittivity": 0.011}, "standard_deviation_between_stacks_ev": 0.678, "with_the_glass_edges_from": {"r2scan": {"electron_barrier_ev": 0.652, "hole_barrier_ev": 1.868}, "hse06": {"electron_barrier_ev": 0.996, "hole_barrier_ev": 2.737}, "dielectric_dependent_pbe0_at_rest": {"electron_barrier_ev": 2.101, "hole_barrier_ev": 4.522}}, "partly_crystallised_but_counted_with_the_rest": {"stacks": "0 of 16", "cells_of_the_glass": "0 of 6"}, "estimate_for_four_sheets": {"how": "No such stack was calculated. Four free sheets' edges are placed by the potentials at their outermost sheet's atoms, in the monolayer's line-up. They are from a 6×6 k-mesh, which can widen the gap by about 0.1 eV.", "electron_barrier_ev": 1.806, "hole_barrier_ev": 4.739, "channel_gap_ev": 1.674}, "definitions": "The barrier for holes is the channel's valence edge less the insulator's, and that for electrons is the insulator's conduction edge less the channel's. By our own rule, the glass's valence edge passes over one filled level for every 20 anions, which in oxides usually puts it 0.2 to 0.7 eV under the highest, and with nitrogen can put it further. Its conduction edge passes over up to as many empty levels that are spread over fewer than ten atoms.", "run_times": ["r²SCAN and HSE06 on the channel in our DFT code, 2 runs (3 to 12 atoms): 22 to 28 s each on 16 vCPUs (AMD EPYC, Intel Xeon).", "melt, quench and vibrations of the glass with PET-MAD, 6 runs (116 atoms): 928 to 2,333 s each on 4 vCPUs (AMD EPYC, Intel Xeon).", "r²SCAN relaxation of the glass in our DFT code, 6 runs (116 atoms): 116 to 770 s each on 16 vCPUs (AMD EPYC, Intel Xeon).", "levels of the glass in our DFT code, once with HSE06 and twice with dielectric-dependent PBE0, 6 runs (116 atoms): 387 to 1,150 s each on 16 vCPUs (AMD EPYC, Intel Xeon).", "melt and quench of the film with PET-MAD, 16 runs (128 atoms): 1,965 to 2,548 s each on 4 vCPUs (AMD EPYC).", "relaxation of the sheet on the film with PET-MAD and D3, 16 runs (164 atoms): 379 to 715 s each on 4 vCPUs (AMD EPYC).", "r²SCAN+rVV10 relaxation of the stack in our DFT code, 16 runs (164 atoms): 47 to 336 s each on 16 vCPUs (AMD EPYC, Intel Xeon)."]}